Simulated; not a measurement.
{"formula": "TlClO3", "space_group": "R3m", "property": "band gap", "method": {"name": "HSE06, without phonons or spin–orbit coupling, but for the values that name the coupling", "program": "dft", "known_error": "In our tests on ten halides of Tl or Pb, HSE06 without spin–orbit coupling missed the measured gap by 0.3 eV on average, either way."}, "notes": ["The change that spin–orbit coupling makes to the gap is from HSE06 made self-consistent with it.", "In our tests on five halides of Tl or Pb, HSE06's gap with the coupling was 0.4 to 1.0 eV narrower than the measured one.", "Coordinates of k are in the reciprocal axes of the conventional cell."], "values": {"band_gap_eV": 5.66, "gap_type": "direct", "valence_top_at": "zone-boundary point k = (0.5, 0, 0.5)", "conduction_bottom_at": "zone-boundary point k = (0.5, 0, 0.5)", "least_direct_gap_eV": 5.66, "band_gap_with_spin_orbit_eV": 5.41, "least_direct_gap_with_spin_orbit_eV": 5.41}, "structure": {"cell": {"a": 6.049, "c": 8.096}, "sites": [["Tl", "3a", 0, 0, 0], ["Cl", "3a", 0, 0, 0.4765], ["O", "9b", 0.1321, 0.8679, 0.4059]], "relaxed_in": "r²SCAN", "starting_structure": "a calculated one from the Materials Project"}, "ground_state": {"method": "r²SCAN", "program": "dft", "energy_above_hull_meV_per_atom": 174, "band_gap_eV": 4.86, "band_gap_with_spin_orbit_eV": 4.59, "magnetic_order": "none"}, "run_times": {"this_property": ["HSE06 single point with band energies, 2 runs (5 atoms, bands at 3 k-points): 7 s (50 k-points) and 10 s (54 k-points) on 16 vCPUs (AMD EPYC).", "HSE06+SOC single point with band energies (5 atoms, 50 k-points, bands at 3 k-points): 41 s on 16 vCPUs (AMD EPYC).", "Together these used 15 vCPU-minutes."]}}